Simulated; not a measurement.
{"formula": "SrLa2Mn2O7", "space_group": "I4mm", "property": "magnetocrystalline anisotropy and orbital moments", "method": {"name": "r²SCAN with spin–orbit coupling, by second variation with a local stand-in for r²SCAN's exchange–correlation kernel in the spins' response", "program": "dft", "known_error": "On 20 ferromagnetic metals in our tests, given their measured structures and orders, it had the measured easy direction for 15 and the anisotropy constant within a factor of two for 10, but another order can reverse its sign."}, "notes": ["These values belong to the calculated collinear order, which may well not be the real one, and another order would have others.", "The finest k-mesh has 2,304 points, with 93 empty bands and a smearing of 0.1 eV.", "An element's sites are numbered as they come in the structure.", "The remaining notes are on the crystal's structure and ground state.", "r²SCAN+U can choose the wrong magnetic order, or give one to a crystal that really has none."], "caution": "The crystal's structure or ground state is in some doubt; see the notes after the results.", "values": {"anisotropy_constant_MJ_per_m3": null}, "structure": {"cell": {"a": 3.89, "c": 20.442}, "sites": [["Sr", "2a", 0, 0, 0], ["La", "2a", 0, 0, 0.1788], ["La", "2a", 0, 0, 0.3656], ["Mn", "2a", 0, 0, 0.5843], ["Mn", "2a", 0, 0, 0.7801], ["O", "2a", 0, 0, 0.4773], ["O", "2a", 0, 0, 0.6861], ["O", "2a", 0, 0, 0.8797], ["O", "4b", 0, 0.5, 0.0909], ["O", "4b", 0, 0.5, 0.2803]], "relaxed_in": "r²SCAN+U (U = 1.7 eV on Mn)", "starting_structure": "a calculated one from the Alexandria database"}, "ground_state": {"method": "r²SCAN+U", "program": "dft", "energy_above_hull_meV_per_atom": 13, "magnetic_order": "ferromagnetic", "kind_of_order_is_decided_in_this_method": false}, "notes_on_the_results": {"notes": ["None of the figures below is given as a value, since it is an oxide or a halide that comes out as a metal, which is often false and then spoils the anisotropy.", "Spin–orbit coupling is added to the collinear state by second variation. In r²SCAN the spin moments within atomic spheres are Mn1 3.42, Mn2 3.22, O1 0.05, O4 0.04, O5 0.04 μB. This calculation leaves out the U, so its moments and gap differ from the ground state's. The net spin moment gives μ₀M = 0.60 T.", "The easy axis comes out as c. Spins at right angles to it, along a, cost 0.074 meV per magnetic atom more, so K = 0.153 MJ/m³, to within about 0.027 from the k-points and their smearing.", "Orbital moments within atomic spheres, in second variation, with the spins along c and then along a, and positive where parallel to the atom's spin: Mn1 −0.014 and −0.007; Mn2 −0.010 and −0.011 μB.", "The remaining notes are on the crystal's structure and ground state.", "Another structure of this formula, one built by analogy with a form of SrLa₂Al₂O₇, in space group I4/mmm, lies 8 meV per atom below the crystal.", "The magnetic order is undecided, since the lowest states are too close to rank with confidence.", "The Mn ions lie on a symmetry axis and, by a rough count from the net moment, may have their d level partly filled, and no run started from a Jahn–Teller distortion that alternates from ion to ion. So r²SCAN+U could have missed a gap that needs such a distortion, or an order of the orbitals or charges.", "The crystal comes out as a metal with its U, which suits insulators: a U favours moments, and an order of charges or orbitals that would open a gap can be missed."]}, "run_times": {"this_property": ["r²SCAN single point with force-theorem magnetic anisotropy, 2 runs (12 atoms, 288 k-points, spin-polarised): 68 s and 70 s (2,304-point k-mesh for the non-self-consistent bands) on 16 vCPUs.", "pymatgen, Ewald sums of magnetic dipoles: 1 s on 4 vCPUs (Intel Xeon).", "Together these used 37 vCPU-minutes."]}}